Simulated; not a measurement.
{"formula": "Sr2GaSi3", "space_group": "Pmm2", "property": "orbital make-up of the electronic states", "method": {"name": "r²SCAN, with Löwdin's projections of the states", "program": "our DFT code", "known_error": "In our tests on 61 crystals, our DFT code and VASP agreed within 0.05 eV on a centre and 1 point on a share nine times in ten, but another choice of orbitals often changes a share by 10 to 60% of itself, and typically moves a centre by 0.1 eV, or by 0.3 for an early metal's d and 0.7 for a metal's p."}, "notes": ["Our DFT code projects the states on free atoms' orbitals, made orthogonal by Löwdin's method, and our own script averages over energy, so counts and shares are approximate.", "A shell's centre is the mean energy of the middle 80% of its filled states, over all its element's atoms, and its marks are the means around their 10% and 90% points. Its count includes its share of the bonds, so a formally empty shell has one too.", "Energies are from the Fermi level, and states are counted down to −17 eV. A shell may have gaps between its marks, so its centre is a mean and needn't be a level. Weight in a distant band can pull a mark far out, and the centre too.", "Densities of states are of both spins, and are converged to about 5%, except beside narrow peaks and in dips. Those at the Fermi level are averaged over about 0.1 eV, so beside a steep edge they take in its tail.", "The rest of the states lies in shells that aren't named, such as most elements' outer s, or in no orbital, as between the atoms. Most metals' empty p shells aren't projected on, so their neighbours' counts and shares take in part of that weight.", "The empty d shell of Sr is projected on for the shares, and not for the counts.", "The d shell of Sr is wide enough to take in part of the neighbours' states, so its weight at the Fermi level can be too high."], "structure": {"cell": {"a": 4.189, "b": 4.713, "c": 7.067}, "sites": [["Sr", "1a", 0, 0, 0], ["Sr", "1c", 0.5, 0, 0.4885], ["Ga", "1b", 0, 0.5, 0.6628], ["Si", "1b", 0, 0.5, 0.3208], ["Si", "1d", 0.5, 0.5, 0.1636], ["Si", "1d", 0.5, 0.5, 0.8304]], "relaxed_in": "r²SCAN", "starting_structure": "a calculated one from the Alexandria database"}, "values": {"filled_shells": {"Ga 4s": {"electrons_per_atom": 1.1, "centre_eV": -7.87, "lower_mark_eV": -10.4, "upper_mark_eV": -4.1}, "Ga 4p": {"electrons_per_atom": 2.7, "centre_eV": -3.42, "lower_mark_eV": -8.6, "upper_mark_eV": -0.7}, "Si 3p": {"electrons_per_atom": 3.3, "centre_eV": -3.66, "lower_mark_eV": -7.9, "upper_mark_eV": -1.1}}, "states_at_the_fermi_level_per_eV_per_atom": 0.39, "mean_states_per_eV_per_atom_in_ranges_from_the_fermi_level": {"−1.5 to 0 eV": 0.31, "−0.3 to 0 eV": 0.35, "0 to 0.3 eV": 0.43, "0 to 1.5 eV": 0.47}, "shares_at_the_fermi_level_percent": {"Sr 4d": 42, "Si 3p": 27, "Ga 4p": 10, "Ga 4s": 2, "the rest": 19}, "states_at_the_fermi_level_per_eV_per_atom_of_its_element": {"Sr 4d": 0.49, "Ga 4s": 0.048, "Ga 4p": 0.23, "Si 3p": 0.21}}, "ground_state": {"method": "r²SCAN", "program": "our DFT code", "energy_above_hull_meV_per_atom": 26, "magnetic_order": "none"}, "notes_on_the_results": {"notes": ["Within 1.5 eV of the Fermi level the density of states, per eV and atom and averaged over about 0.1 eV, is highest (0.54) at +1.30 eV. Within 1.5 eV of the Fermi level it is lowest (0.19) at the lower end of that range."]}, "run_times": {"this_property": ["Our DFT code, r²SCAN single point with density of states, 2 runs (6 atoms, 360 k-points, 2,240-point k-mesh for the density of states): 25 to 28 s each on 16 vCPUs (AMD EPYC).", "Of these, the runs added for the analysis of the shells (methods run: r²SCAN) used 6.7 vCPU-minutes.", "Of these, the runs added for the analysis of the Fermi level (methods run: r²SCAN) used 7.5 vCPU-minutes.", "A calculation may also rest on runs that weren't added for it."]}}